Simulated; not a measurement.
{"formula": "Pu4ZrO10", "space_group": "R-3m", "property": "magnetic ground state among collinear orders", "method": {"name": "r²SCAN+U (U = 1 eV on Pu)", "program": "dft", "known_error": "Our tests don't give its error for the magnetic order of a compound of Np or Pu, and it can choose the wrong order, or give one to a crystal that really has none."}, "notes": ["The moments are spins alone, and a site's is that within a sphere whose radius is about 0.4 of its atom's shortest bond.", "A label such as Pu1 counts that element's sites, in the structure's order.", "The values with spin–orbit coupling rest on a further run, with no atom moved and the spins started along c. All the others leave it out. A small change in an actinide's spin doesn't show that the coupling matters little.", "The moments on plutonium are the spins alone, without the orbital moment, which opposes the spin and is usually as large or larger. The real moments on plutonium, and their order, may be quite different, or they may vanish."], "caution": "Some of these results are doubtful; see the notes after them.", "structure": {"cell": {"a": 3.791, "c": 46.175}, "sites": [["Pu", "6c", 0, 0, 0.2011], ["Pu", "6c", 0, 0, 0.3973], ["Zr", "3a", 0, 0, 0], ["O", "6c", 0, 0, 0.0465], ["O", "6c", 0, 0, 0.1489], ["O", "6c", 0, 0, 0.2524], ["O", "6c", 0, 0, 0.3475], ["O", "6c", 0, 0, 0.4487]], "relaxed_in": "r²SCAN+U (U = 1 eV on Pu)", "starting_structure": "a calculated one from the Alexandria database"}, "values": {"magnetic_order": "antiferromagnetic", "kind_of_order_is_decided_in_this_method": true, "net_moment_μB_per_formula_unit": 0.0, "site_moments_μB": {"Pu1": [3.64, -3.64], "Pu2": [3.62, -3.62], "O5": [0.03, -0.03]}, "with_spin_orbit": {"sizes_of_spin_moments_μB": {"Pu": 3.47}}, "without_it_on_the_same_k_points": {"sizes_of_spin_moments_μB": {"Pu": 3.63}}, "list_of_orders": [{"order": "spins opposed in none of the Pu1–Pu2 pairs at 3.84 Å, all of the Pu1–Pu1 pairs at 3.86 Å and none of the Pu2–Pu2 pairs at 6.30 Å", "energy_meV_per_magnetic_atom": -3.7}, {"order": "the ground state's order (spins opposed in none of the Pu1–Pu2 pairs at 3.84 Å, all of the Pu1–Pu1 pairs at 3.86 Å and all of the Pu2–Pu2 pairs at 6.30 Å)", "energy_meV_per_magnetic_atom": -3.7}, {"order": "spins opposed in half of the Pu1–Pu2 pairs at 3.84 Å, all of the Pu1–Pu1 pairs at 3.86 Å and none of the Pu2–Pu2 pairs at 6.30 Å", "energy_meV_per_magnetic_atom": -2.7}, {"order": "parallel spins", "energy_meV_per_magnetic_atom": 0}]}, "ground_state": {"method": "r²SCAN+U", "program": "dft", "energy_above_hull_meV_per_atom": 29}, "notes_on_the_results": {"notes": ["By their coarse meshes of k-points, the list's energies can be several meV off.", "Spins are parallel out to 3.84 Å, and opposed in all of the Pu1–Pu1 pairs at 3.86 Å and in none of the Pu1–Pu2 pairs at 5.40 Å. The spins form (001) layers 3.1 to 5.9 Å apart, two up and two down.", "This is the lowest state found from 19 collinear starts. The list's distances and energies, per Pu, are from rougher runs with fewer k-points, on the structure relaxed from parallel spins. With the two compared states relaxed and with the full k-points, this state lies 3.8 meV per Pu below parallel spins. The order that is lowest in the list has no final run to set against this one, so the pattern of the opposed spins is in doubt. In rougher runs, whose k-points may differ, another magnetic order lies only 2.6 meV per Pu above the one that is given, and has a gap in r²SCAN+U that is about 0.4 eV wider. The list leaves out further states, from −1.7 up.", "An order of the f orbitals shifts atoms by up to 0.06 Å, which is averaged out in the structure that is given. Before that averaging, Pu2 has 8 O at 2.30 to 2.37 Å.", "The electrons with a U may settle in several states, and this is the lowest that a search found in this cell. The orbitals with a U have less symmetry than the starting structure, and the atoms were free to follow."]}}